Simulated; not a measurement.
{"formula": "CaY4S7", "space_group": "Cm", "property": "infrared spectrum", "method": {"name": "r²SCAN, from the harmonic vibrations at Γ and the Born charges", "program": "dft", "known_error": "In our tests of r²SCAN on 200 measured infrared and Raman lines of 41 crystals, half of the frequencies were within 1.6% and nine in ten within 7%, soft ones worst, but no intensity was compared with a measurement."}, "notes": ["By symmetry, the optical modes are 22A′ + 11A″, seen in both Raman and infrared spectra.", "Only a few kinds of bond are examined in naming a mode's motion, so it may also stretch others.", "The lines are at their harmonic, transverse frequencies. Stability away from Γ wasn't calculated. Intensities are areas, averaged over directions and for a mole of the formula as it's written. A relative one has the largest as 100. Brackets give the direction of the field that is absorbed. Only the main shares of the kinetic energy are given.", "The remaining notes are on the crystal's structure and ground state.", "The gap in r²SCAN is typically 20 to 30% too narrow, by our tests."], "structure": {"cell": {"a": 12.869, "b": 3.837, "c": 11.657, "beta": 104.87}, "sites": [["Ca", "2a", 0, 0, 0], ["Y", "2a", 0.1199, 0, 0.4189], ["Y", "2a", 0.2278, 0, 0.8439], ["Y", "2a", 0.4252, 0, 0.6193], ["Y", "2a", 0.8138, 0, 0.2283], ["S", "2a", 0.0755, 0, 0.632], ["S", "2a", 0.1613, 0, 0.2073], ["S", "2a", 0.3682, 0, 0.0683], ["S", "2a", 0.4616, 0, 0.3711], ["S", "2a", 0.6067, 0, 0.9023], ["S", "2a", 0.7786, 0, 0.4724], ["S", "2a", 0.8505, 0, 0.7697]], "relaxed_in": "r²SCAN", "starting_structure": "a calculated one from the Alexandria database"}, "values": {"infrared_active_lines": 33, "strongest_line_cm-1": 217, "its_intensity_km_per_mol": 1061, "total_intensity_km_per_mol": 6771, "highest_polar_longitudinal_frequency_cm-1": 363, "lines": [{"frequency_cm-1": 39, "symmetry": "A′ (⊥ b)", "relative_intensity": 15, "raman_active": true, "kinetic_energy": "S 55%, Y 43%"}, {"frequency_cm-1": 57, "symmetry": "A″ (∥ b)", "relative_intensity": 0, "raman_active": true, "kinetic_energy": "Y 63%, S 29%"}, {"frequency_cm-1": 80, "symmetry": "A″ (∥ b)", "relative_intensity": 0, "raman_active": true, "kinetic_energy": "Y 76%, S 22%"}, {"frequency_cm-1": 93, "symmetry": "A″ (∥ b)", "relative_intensity": 0, "raman_active": true, "kinetic_energy": "Y 87%"}, {"frequency_cm-1": 98, "symmetry": "A′ (⊥ b)", "relative_intensity": 4, "raman_active": true, "kinetic_energy": "Y 70%, S 27%"}, {"frequency_cm-1": 113, "symmetry": "A′ (⊥ b)", "relative_intensity": 6, "raman_active": true, "kinetic_energy": "Y 49%, S 39%"}, {"frequency_cm-1": 127, "symmetry": "A′ (⊥ b)", "relative_intensity": 1, "raman_active": true, "kinetic_energy": "Y 76%, S 23%"}, {"frequency_cm-1": 132, "symmetry": "A′ (⊥ b)", "relative_intensity": 0, "raman_active": true, "kinetic_energy": "Y 73%, S 27%"}, {"frequency_cm-1": 134, "symmetry": "A″ (∥ b)", "relative_intensity": 2, "raman_active": true, "kinetic_energy": "Ca 41%, Y 32%, S 26%"}, {"frequency_cm-1": 140, "symmetry": "A′ (⊥ b)", "relative_intensity": 5, "raman_active": true, "kinetic_energy": "Y 65%, S 31%"}, {"frequency_cm-1": 160, "symmetry": "A′ (⊥ b)", "relative_intensity": 49, "raman_active": true, "kinetic_energy": "S 55%, Y 44%", "motion": "stretches Y–S"}, {"frequency_cm-1": 166, "symmetry": "A′ (⊥ b)", "relative_intensity": 1, "raman_active": true, "kinetic_energy": "S 51%, Ca 32%, Y 17%"}, {"frequency_cm-1": 190, "symmetry": "A′ (⊥ b)", "relative_intensity": 7, "raman_active": true, "kinetic_energy": "S 64%, Y 21%"}, {"frequency_cm-1": 194, "symmetry": "A″ (∥ b)", "relative_intensity": 25, "raman_active": true, "kinetic_energy": "S 73%, Y 20%", "motion": "stretches Y–S"}, {"frequency_cm-1": 199, "symmetry": "A′ (⊥ b)", "relative_intensity": 4, "raman_active": true, "kinetic_energy": "S 50%, Y 48%"}, {"frequency_cm-1": 200, "symmetry": "A″ (∥ b)", "relative_intensity": 80, "raman_active": true, "kinetic_energy": "S 82%, Y 18%", "motion": "stretches Y–S"}, {"frequency_cm-1": 211, "symmetry": "A″ (∥ b)", "relative_intensity": 27, "raman_active": true, "kinetic_energy": "S 80%, Y 20%", "motion": "stretches Y–S"}, {"frequency_cm-1": 211, "symmetry": "A″ (∥ b)", "relative_intensity": 74, "raman_active": true, "kinetic_energy": "S 68%, Ca 23%"}, {"frequency_cm-1": 217, "symmetry": "A′ (⊥ b)", "relative_intensity": 100, "raman_active": true, "kinetic_energy": "S 50%, Y 33%, Ca 18%"}, {"frequency_cm-1": 219, "symmetry": "A′ (⊥ b)", "relative_intensity": 10, "raman_active": true, "kinetic_energy": "S 65%, Y 29%"}, {"frequency_cm-1": 220, "symmetry": "A″ (∥ b)", "relative_intensity": 0, "raman_active": true, "kinetic_energy": "S 89%", "motion": "stretches Y–S"}, {"frequency_cm-1": 231, "symmetry": "A′ (⊥ b)", "relative_intensity": 62, "raman_active": true, "kinetic_energy": "S 62%, Y 31%", "motion": "stretches Y–S"}, {"frequency_cm-1": 236, "symmetry": "A″ (∥ b)", "relative_intensity": 0, "raman_active": true, "kinetic_energy": "S 98%", "motion": "stretches Y–S"}, {"frequency_cm-1": 240, "symmetry": "A′ (⊥ b)", "relative_intensity": 39, "raman_active": true, "kinetic_energy": "Ca 54%, S 35%", "motion": "stretches Ca–S and Y–S"}, {"frequency_cm-1": 256, "symmetry": "A′ (⊥ b)", "relative_intensity": 26, "raman_active": true, "kinetic_energy": "S 84%, Y 15%", "motion": "stretches Y–S"}, {"frequency_cm-1": 260, "symmetry": "A′ (⊥ b)", "relative_intensity": 4, "raman_active": true, "kinetic_energy": "S 92%", "motion": "stretches Y–S"}, {"frequency_cm-1": 270, "symmetry": "A′ (⊥ b)", "relative_intensity": 0, "raman_active": true, "kinetic_energy": "S 83%", "motion": "stretches Y–S"}, {"frequency_cm-1": 276, "symmetry": "A″ (∥ b)", "relative_intensity": 34, "raman_active": true, "kinetic_energy": "S 84%"}, {"frequency_cm-1": 295, "symmetry": "A′ (⊥ b)", "relative_intensity": 43, "raman_active": true, "kinetic_energy": "S 85%", "motion": "stretches Y–S"}, {"frequency_cm-1": 308, "symmetry": "A′ (⊥ b)", "relative_intensity": 7, "raman_active": true, "kinetic_energy": "S 89%", "motion": "stretches Y–S"}, {"frequency_cm-1": 311, "symmetry": "A′ (⊥ b)", "relative_intensity": 2, "raman_active": true, "kinetic_energy": "S 88%", "motion": "stretches Y–S"}, {"frequency_cm-1": 327, "symmetry": "A′ (⊥ b)", "relative_intensity": 5, "raman_active": true, "kinetic_energy": "S 86%", "motion": "stretches Y–S"}, {"frequency_cm-1": 333, "symmetry": "A′ (⊥ b)", "relative_intensity": 5, "raman_active": true, "kinetic_energy": "S 87%", "motion": "stretches Y–S"}]}, "ground_state": {"method": "r²SCAN", "program": "dft", "energy_above_hull_meV_per_atom": 27, "magnetic_order": "none"}, "notes_on_the_results": {"notes": ["The Born charges, as means over directions and each element's atoms, are 2.50 for Ca, 3.85 for Y and −2.56 for S. A line's dipole needn't follow from the mean Born charges, since their principal values run from 2.96 to 4.71 for Y and from −3.14 to −1.63 for S."]}, "run_times": {"this_property": ["r²SCAN DFPT Γ-point phonons, permittivity and Born charges with their ground state (12 atoms, 80 k-points, further k-points of its own for the field's response): 48 s on 16 vCPUs (AMD EPYC).", "r²SCAN DFPT Γ-point phonons with their ground state (12 atoms, 225 k-points): 72 s on 16 vCPUs (AMD EPYC).", "Together these used 32 vCPU-minutes."]}}